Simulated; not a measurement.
{"formula": "SnBiSb2", "space_group": "P4/mmm", "property": "plasma frequency and Fermi velocity", "method": {"name": "r²SCAN+rVV10", "program": "The DFT code and BoltzTraP2 26.3.1", "known_error": "In our tests on 28 metals, its plasma frequencies missed the measured ones by 13% in the median and were mostly too high, most of all in the magnets Fe and FeSn, at 1.7 and 2.6 times the measured."}, "notes": ["BoltzTraP2 interpolated the bands from 7200 irreducible k-points. The sums over the Fermi surface are at 300 K, without spin–orbit coupling. The plasma frequency is Drude's, unscreened. All electrons are taken to have one mean free path λ, which isn't calculated. Correlations that make electrons heavier are left out."], "structure": {"cell": {"a": 4.396, "c": 6.226}, "sites": [["Sn", "1a", 0, 0, 0], ["Bi", "1d", 0.5, 0.5, 0.5], ["Sb", "1b", 0, 0, 0.5], ["Sb", "1c", 0.5, 0.5, 0]], "relaxed_in": "r²SCAN+rVV10", "starting_structure": "a calculated one from the Alexandria database"}, "values": {"plasma_frequency_eV": 8.46, "rms_fermi_velocity_1e5_m_per_s": 14.2, "resistivity_times_mean_free_path_1e-16_ohm_m2": 10.2, "lowest_plasma_frequency_eV": 8.2, "highest_plasma_frequency_eV": 8.59, "resistivity_times_mean_free_path_along_best_axis_1e-16_ohm_m2": 9.97, "resistivity_times_mean_free_path_along_worst_axis_1e-16_ohm_m2": 10.6}, "ground_state": {"method": "r²SCAN+rVV10", "program": "dft", "energy_above_hull_meV_per_atom": 42, "magnetic_order": "none"}, "notes_on_the_results": {"notes": ["The plasma frequency is 8.59 eV in the ab plane and 8.20 along c, with a root mean square of 8.46. On their own k-mesh, these sums have 0.41 states per eV and atom at the Fermi level.", "The resistivity times λ is 9.97 × 10⁻¹⁶ Ω m² in the ab plane and 10.6 along c, with a harmonic mean of 10.2."]}, "run_times": {"this_property": ["r²SCAN+rVV10 single point with band energies, 2 runs (4 atoms, 392 k-points): 14 s (bands at 75 k-points) and 15 s (bands at 168 k-points) on 4 vCPUs (Intel Xeon).", "r²SCAN+rVV10 single point with band energies, 11 runs (4 atoms, 392 k-points): from 6 s (bands at 320 k-points) to 23 s (bands at 2,400 k-points) on 16 vCPUs, summing to 2.2 min.", "BoltzTraP2, band interpolation and Boltzmann transport, 5 runs (4 atoms): from 10 s (4 bands, 75 irreducible k-points) to 66 s (7 bands, 2,640 irreducible k-points) on 4 vCPUs (AMD EPYC), summing to 2.0 min.", "BoltzTraP2, band interpolation and Boltzmann transport (4 atoms, 8 bands, 7,200 irreducible k-points): 4.1 min on 32 vCPUs (AMD EPYC).", "Together these used 2.9 vCPU-hours."]}}